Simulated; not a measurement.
{"formula": "PtS2", "space_group": "Fd-3m", "property": "band gap under pressure", "method": {"name": "r²SCAN, from cells of slightly less and more volume with the shape and atoms relaxed, at 0 K", "program": "dft", "known_error": "In our tests of r²SCAN on nine mostly stiff crystals without moments, the gap's dE/d ln V was on average 1.0 eV from the measured one and its dE/dP 7 meV per GPa, though a soft crystal's error per GPa can be many times that."}, "notes": ["The slopes leave out spin–orbit coupling, which can change them.", "The remaining notes are on the crystal's structure and ground state.", "The gap in r²SCAN is typically 20 to 30% too narrow, by our tests."], "caution": "Some of these results are doubtful; see the notes after them.", "structure": {"origin_choice": 2, "cell": {"a": 10}, "sites": [["Pt", "16c", 0, 0, 0], ["S", "32e", 0.2385, 0.2385, 0.2385]], "relaxed_in": "r²SCAN", "starting_structure": "a calculated one from the Alexandria database"}, "values": {"gap_slope_with_pressure_meV_per_GPa": 0.9, "gap_slope_with_log_volume_eV": -0.06, "least_direct_gap_slope_with_log_volume_eV": -1.22, "hydrostatic_bulk_modulus_GPa": 59.8}, "ground_state": {"method": "r²SCAN", "program": "dft", "energy_above_hull_meV_per_atom": 0, "band_gap_eV": 1.53, "band_gap_with_spin_orbit_eV": 1.49, "magnetic_order": "none"}, "notes_on_the_results": {"notes": ["With 2% less and more volume (steps of 0.02 in ln V), and the shape and atoms relaxed, the pressure changes by +1.23 and −1.16 GPa, which is a bulk modulus of 59.8 GPa.", "The r²SCAN gap changes by −1 meV when squeezed and by −3 meV when stretched, so dE/d ln V is −0.06 eV and dE/dP is 0.9 meV per GPa. The two sides differ, so that slope is rough.", "The least direct gap changes by +24 meV when squeezed and by −25 meV when stretched, so its dE/d ln V is −1.22 eV and its dE/dP is 20.4 meV per GPa.", "A slope of under 1 eV in the volume is within the method's error, so even its sign is unsure."]}, "run_times": {"this_property": ["r²SCAN relaxation in a fixed cell, 3 runs (12 atoms, 6×6×6 k-mesh): from 6 s (1 step) to 9 s (3 steps) on 16 vCPUs (Intel Xeon), summing to 22 s.", "r²SCAN single point with band energies, 3 runs (12 atoms, 4×4×4 k-mesh, bands at 10 k-points): 4 s each on 4 vCPUs (AMD EPYC), summing to 12 s.", "Together these used 6.7 vCPU-minutes."]}}